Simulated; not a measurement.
{"formula": "KIn(C2O4)2·4H2O", "space_group": "I4_1/a", "property": "large polarons", "method": {"name": "r²SCAN+rVV10, by Fröhlich's model and Feynman's solution of it, from the band masses, the Born charges and the vibrations at Γ, with the response to a field in r²SCAN", "program": "dft", "known_error": "In our tests on six simple semiconductors and halides, the electrons' coupling lay within 20% of the value that follows from measurements in five (listed by Devreese, arXiv:cond-mat/0004497) and was half of it in CuCl (whose measured phonon we took from memory), and holes, edges of d or f bands and compounds of Pb, Bi or Po weren't tested."}, "notes": ["Spin–orbit coupling is left out. Where an edge is made of the levels of In, other than s levels, it can change that carrier's mass severalfold, and the other values change with the mass.", "Masses are in electron masses, at the polar phonons' energy from each band edge, and α is the Fröhlich coupling. The model leaves out short-range forces, which can trap a carrier whatever its α.", "Here k is in the reciprocal vectors of the cell that is given.", "The remaining notes are on the crystal's structure and ground state.", "The gap in r²SCAN+rVV10 is typically 20 to 30% too narrow, by our tests."], "values": {"electron_frohlich_coupling": 12.4, "electron_polaron_binding_meV": null, "electron_polaron_mass_m_e": null, "hole_frohlich_coupling": null, "hole_polaron_binding_meV": null, "hole_polaron_mass_m_e": null, "mean_longitudinal_polar_phonon_meV": 49}, "structure": {"origin_choice": 2, "cell": {"a": 11.044, "c": 8.723}, "sites": [["K", "4a", 0, 0.25, 0.125], ["In", "4b", 0, 0.25, 0.625], ["H", "16f", 0.0906, 0.011, 0.8646], ["H", "16f", 0.17, 0.5006, 0.988], ["C", "16f", 0.0028, 0.4768, 0.4174], ["O", "16f", 0.0008, 0.0554, 0.6878], ["O", "16f", 0.0095, 0.3654, 0.3997], ["O", "16f", 0.148, 0.4587, 0.0832]], "relaxed_in": "r²SCAN+rVV10", "starting_structure": "a measured one from the Crystallography Open Database"}, "ground_state": {"method": "r²SCAN+rVV10", "program": "dft", "energy_above_hull_meV_per_atom": 38, "magnetic_order": "none"}, "notes_on_the_results": {"notes": ["ε∞ is 2.43 and ε₀ is 5.31, and 1/ε∞ − 1/ε₀, as a mean over directions, is 0.223. The longitudinal polar modes that screen most lie between 14 and 208 meV. One mean stands for them only roughly.", "Electrons, at the zone-boundary point k = (1, 0, 0): the conductivity mass is 8.3, and α uses ⟨√m⟩² = 9.4, over 2 bands. Summed over the polar modes, α is 12.43, and with a mean phonon of 49 meV the length √(ħ/2mω) is 2.9 Å. The polaron is bound by 951 meV, and its mass is 2900. The bands' mixing, which is left out, would make the polaron heavier. By direction and band, the masses run from about 2.4 to 73 or more, so one mass stands for them only roughly. The polaron's binding and mass count as no value, since so strongly coupled a carrier may well trap itself and hop, which a large polaron's model doesn't describe. The conductivity mass and the polaron's mass are unsure, since they depend on how the band is interpolated and averaged between the calculated directions. At the zone-boundary point k = (0.5, 0, 0.5) the conduction bands are within 0.04 eV of this edge, so these carriers' values are rough.", "Holes, at the zone-boundary point k = (0.5, 0, 0.5): the conductivity mass is 7.5, and α uses ⟨√m⟩² = 11. Summed over the polar modes, α is 13.45, and with a mean phonon of 49 meV the length √(ħ/2mω) is 2.7 Å. The polaron is bound by 1090 meV, and its mass is 11000. With the band's anisotropy, the coupling adds to the polaron's mass, to first order, as α = 22.03 would in a round band. By direction and band, the masses run from about 2.4 to 74 or more, so one mass stands for them only roughly. The polaron's binding and mass are unsure, since so strongly coupled a carrier may well trap itself and hop, which a large polaron's model doesn't describe. None of these numbers for the holes counts as a value, since in some directions their band turns back short of the energy at which its mass is fitted, so that the fitted masses jump from one direction to the next.", "Each band within 0.12 eV of an edge is calculated out to 0.4 Å⁻¹ from it, and interpolated smoothly between the calculated directions. The conductivity mass is from the carriers' mean squared speed in those bands, by Boltzmann's weights. Their kT is set to two fifths of the phonons' energy, so that a parabolic band's current would be carried at that energy.", "For the coupling and the range of masses, a band is taken as a parabola in each direction, which understates α and the polaron's mass where it flattens further out. Where it doesn't reach the phonons' energy, the parabola is fitted where it comes nearest to that, and is rough. In the coupling, a split-off band counts by its Boltzmann factor at 300 K, or is left out if it's over 0.04 eV away and flat in some direction. A polaron's mass is the conductivity mass times the factor that Feynman's whole solution gives for the ellipsoid that best fits its band."]}, "run_times": {"this_property": ["r²SCAN+rVV10 finite-difference Γ-point phonons with their ground state (52 atoms, 3×3×3 k-mesh): 12 min on 16 vCPUs (Intel Xeon).", "r²SCAN DFPT permittivity and Born charges with their ground state (52 atoms, 3×3×3 k-mesh, further k-points of its own for the field's response): 24 s on 16 vCPUs (Intel Xeon).", "r²SCAN+rVV10 single point with band energies, 2 runs (52 atoms, 3×3×3 k-mesh): 18 s (bands at 189 k-points) and 23 s (bands at 49 k-points) on 16 vCPUs.", "Together these used 3.5 vCPU-hours."]}}